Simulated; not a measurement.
{"formula": "TlLa5Te4", "space_group": "I4/m", "property": "orbital make-up of the electronic states", "method": {"name": "r²SCAN+rVV10, with Löwdin's projections of the states", "program": "our DFT code", "known_error": "In our tests on 61 crystals, our DFT code and VASP agreed within 0.05 eV on a centre and 1 point on a share nine times in ten, but another choice of orbitals often changes a share by 10 to 60% of itself, and typically moves a centre by 0.1 eV, or by 0.3 for an early metal's d and 0.7 for a metal's p."}, "notes": ["Our DFT code projects the states on free atoms' orbitals, made orthogonal by Löwdin's method, and our own script averages over energy, so counts and shares are approximate.", "A shell's centre is the mean energy of the middle 80% of its filled states, over all its element's atoms, and its marks are the means around their 10% and 90% points. Its count includes its share of the bonds, so a formally empty shell has one too.", "Energies are from the Fermi level, and states are counted down to −12 eV, or −17 for Tl 6s, Tl 6p, La 5d, Te 5s and Te 5p. A shell may have gaps between its marks, so its centre is a mean and needn't be a level. Weight in a distant band can pull a mark far out, and the centre too.", "Densities of states are of both spins, and are converged to about 5%, except beside narrow peaks and in dips. Those at the Fermi level are averaged over about 0.1 eV, so beside a steep edge they take in its tail.", "The rest of the states lies in shells that aren't named, such as most elements' outer s, or in no orbital, as between the atoms. Most metals' empty p shells aren't projected on, so their neighbours' counts and shares take in part of that weight.", "The d shell of La is wide enough to take in part of the neighbours' states, so its weight in the filled states and at the Fermi level can be too high.", "The f shell of La is empty in the free atom, so its count is mixed in from other states, and its weight in the filled states and at the Fermi level depends much on the projection.", "These states are calculated without spin–orbit coupling, which would split Te 5p and Tl 6p."], "structure": {"cell": {"a": 10.266, "c": 6.476}, "sites": [["Tl", "2a", 0, 0, 0], ["La", "2b", 0, 0, 0.5], ["La", "8h", 0.099, 0.2953, 0], ["Te", "8h", 0.1985, 0.5983, 0]], "relaxed_in": "r²SCAN+rVV10", "starting_structure": "a calculated one from the Alexandria database"}, "values": {"filled_shells": {"Tl 6s": {"electrons_per_atom": 1.3, "centre_eV": -6.55, "lower_mark_eV": -6.7, "upper_mark_eV": -5.6}, "Tl 6p": {"electrons_per_atom": 2.3, "centre_eV": -0.92, "lower_mark_eV": -2.4, "upper_mark_eV": -0.4}, "La 5d": {"electrons_per_atom": 2.1, "centre_eV": null, "lower_mark_eV": null, "upper_mark_eV": -0.5}, "La 4f": {"electrons_per_atom": 0.2, "centre_eV": -2.03, "lower_mark_eV": -4.4, "upper_mark_eV": -0.2}, "Te 5s": {"electrons_per_atom": 1.6, "centre_eV": -12.12, "lower_mark_eV": -12.4, "upper_mark_eV": -11.9}, "Te 5p": {"electrons_per_atom": 4.4, "centre_eV": -3.86, "lower_mark_eV": -4.7, "upper_mark_eV": -3.2}}, "states_at_the_fermi_level_per_eV_per_atom": 0.46, "mean_states_per_eV_per_atom_in_ranges_from_the_fermi_level": {"−1.5 to 0 eV": 0.53, "−0.3 to 0 eV": 0.37, "0 to 0.3 eV": 0.58, "0 to 1.5 eV": 2.16}, "shares_at_the_fermi_level_percent": {"La 5d": 66, "La 4f": 14, "Tl 6p": 8, "Te 5p": 5, "the rest": 5}, "states_at_the_fermi_level_per_eV_per_atom_of_its_element": {"Tl 6s": 0.004, "Tl 6p": 0.39, "La 5d": 0.61, "La 4f": 0.13, "Te 5s": 0.004, "Te 5p": 0.06}}, "ground_state": {"method": "r²SCAN+rVV10", "program": "our DFT code", "energy_above_hull_meV_per_atom": 0, "magnetic_order": "none"}, "notes_on_the_results": {"notes": ["Part of La 5d lies far down, among the s bands, which pull its lower mark down to −8.0 eV, and can pull its centre too, which comes out at −2.70 eV, so neither is given as a value.", "Within 1.5 eV of the Fermi level the density of states, per eV and atom and averaged over about 0.1 eV, is highest (11.56) at the upper end of that range. Unaveraged, it is under 0.002, as in a gap or a very light band, from about −2.78 to −1.33 eV."]}, "run_times": {"this_property": ["Our DFT code, r²SCAN+rVV10 single point with density of states (10 atoms, 7×7×7 k-mesh, 12×12×12 k-mesh for the density of states): 1.7 min on 16 vCPUs (Intel Xeon)."]}}